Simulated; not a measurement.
{"title": "SiCl₂ leaving (*Si)SiCl₃, on Si₀.₅Ge₀.₅(100)-(2×1), with one Cl on each dimer atom (after 2 Cl₂), at site 6", "sort": "elimination of a divalent product", "process": "chemical etching, by neutral molecules or atoms in a vacuum, with no ions, light or solvent", "equation": "(*Si)SiCl₃ → *SiCl + SiCl₂(g)", "notation": "A star marks an atom that is bound to the rest of the solid, a dot a dangling bond, and (g) one molecule or atom in the gas.", "surface": "Si₀.₅Ge₀.₅(100)-(2×1), with one Cl on each dimer atom. The surface had already been through (*GeCl)(*Si)₂SiCl + Cl₂(g) → (*Si)₂SiCl₂ + *GeCl₂. Then came (*Si)₂SiCl₂ + Cl₂(g) → (*Si)SiCl₃ + *SiCl. Each earlier step gave the lowest such product that a search found, whatever its barrier.", "series": [{"series": "A surface atom hands back one end group and leaves with two (the atom's end groups: Cl₃; the atom's bonds to the solid: 1; the earlier steps: 2 × Cl₂; the group that moves: Cl)", "what_changes": "the surface and its site", "here": "Si₀.₅Ge₀.₅(100)-(2×1), with one Cl on each dimer atom; site 6; (*Si)SiCl₃"}, {"series": "A surface atom hands back one end group and leaves with two (the surface: Si₀.₅Ge₀.₅(100)-(2×1), with one X on each dimer atom; the site: atom 55, (*Si)SiX₃; the atom's end groups: X₃; the atom's bonds to the solid: 1; the earlier steps: 2 × X₂; the group that moves: X)", "what_changes": "the halogen X", "here": "Cl"}], "method": {"slab": "The slab was cut from the bulk crystal, with 7 atomic layers and an H-capped back. The lowest 2 layers and their H are held. For this record DFT relaxed all but the 32 held atoms of the slab's 84 (Ge₂₈Si₂₈H₁₆Cl₁₂), in a periodic cell of 11.07 by 11.07 Å at 90° (1.22 nm²) that is 27.5 Å high. The cell's sides and the held atoms' places were set beforehand, with our DFT code, another plane-wave PAW code.", "dft": "Plane-wave PAW DFT in VASP 6.6.1, with a cutoff of 500 eV, a 2×2 mesh of k-points shifted from Γ by 0.5 and 0.5 of a step, Gaussian smearing of 0.01 eV and a dipole correction. Each gas is one molecule in a box, at the same cutoff. The PAW datasets are VASP's Cl_h, Ge_GW, H_GW and Si, whose projectors are applied in real space on slabs. Structures were converged on r²SCAN+rVV10's own forces, to 0.03 eV/Å unless a doubt says otherwise, by our optimiser, in which a learned potential only chooses the next point. Each energy is then a single point from a fresh start, with its total moment held at a whole number. Where a closed shell on a slab had orbitals that polarise easily, or a narrow gap, a start with opposed moments was tried too, and a triplet if that won, if the gap was narrow or, in r²SCAN+rVV10, if one atom had filled and empty levels close together. A molecule with a small gap was tried at other total moments. Other methods began from r²SCAN+rVV10's moments, and on a slab kept an open shell's total. The lowest state is given, and that search can miss a lower one. The values in HSE06-D3(BJ), rev-vdW-DF2 and RPBE are such single points on r²SCAN+rVV10's structures, and not those methods' own minima or saddles. RPBE has no dispersion term, so can put a state that dispersion binds, as it does a large adsorbed molecule, far too high. Short launches in RPBE start each run, seed its spins, and print the charges of r²SCAN+rVV10's orbitals, which they then hold still. Their energies and forces, of which VASP can warn, aren't used. HSE06's exact exchange is on VASP's coarser grid (PRECFOCK = Fast), which by an estimate puts about 1% of such cases off by 0.02 to 0.05 eV, or over 10% of a small value.", "search": "Paths were searched with the potential PET-MAD (PET-MAD-S 1.6, learned from r²SCAN without spin), with D3(BJ) added. From 3 choices of reacting atoms it relaxed 112 poses with the bonds half made, tried to climb from 16 of them to saddles, and drove the bonds from 10 other starts, and found 6 paths, repeats included. 2 of the lowest paths were then tried in DFT. The record gives the lowest, preferring those without side reactions. Each saddle has a negative curvature in DFT, and was followed down on both sides. A lower path, or another reaction altogether, may exist. Beside those counts, a second search from 34 new starts, with another learned potential, offered DFT no further path. The lowest product was also sought by a second search, from new starts.", "clusters": "A value “on a cluster” is the slab's in HSE06-D3(BJ), plus the named method's less HSE06-D3(BJ)'s on H12Cl4Ge5Si3, which is cut from each structure around the reacting atoms, with H on its 12 cut bonds. A gas is its own cluster. Those runs are PySCF's, all-electron and scalar-relativistic (X2C), with density fitting and no counterpoise correction. The functionals are in x2c-TZVPPall with added diffuse functions, and the VV10 and rVV10 terms are evaluated on densities that were converged without them. Whatever the cluster leaves out, such as most of a molecule's binding by dispersion, stays the hybrid's. As a test of the cut, the change from r²SCAN+rVV10 to HSE06-D3(BJ) in the barrier differs by 0.04 eV between cluster and slab, or 5% of that value. In six steps of deposition, ωB97M-V's values on a cluster lay a mean 0.07 eV (6%) from its values on the whole slab in our DFT code, mostly binding more, and 0.19 eV (25%) for one adsorption.", "zero_point_terms": "They are harmonic, from the vibrations of 8 atoms at and around the reacting bonds, with all the others held. DFT's are from central differences of 0.03 Å, which soften the turning of an X–H, so that a free H₂'s or HF's reads up to about 200i cm⁻¹. "}, "known_errors": ["Against seven measured activation energies of eliminations from silanes, halodisilanes and germanes in the gas, r²SCAN+rVV10 with zero-point terms was off by 0.18 eV on average (8%), and missed our mark on the changes between like reactions (0.28 eV off, or about 100% of their mean size). On those molecules ωB97M-V (7%) and CCSD(T) (5%) met our marks. Taking SiF₂, SiCl₂, GeCl₂ or GeBr₂ out of a whole dimer on a perfect (100) terrace needed about twice the energy that their measured desorption temperatures imply (2.1 eV or 93% more, for an assumed prefactor of 10¹⁴ per second), which missed our mark, so a real face probably loses them by another route. These checks, and any counts of repeated searches, are from calculations in our DFT code, another code. The quickest 26 of 28 steps that were searched afresh in both codes had the same sort of outcome, though in one a search found only a part of the path. Their r²SCAN+rVV10 barriers and other energies differed by a mean 0.018 eV (under 2%), and by at most 0.05 eV but for two reaction energies (0.13 and 0.28 eV), whose searches probably found different products. The other 2 weren't compared.", "In a random 44 steps with a whole barrier, a harder search from another seed moved that by a mean 0.04 eV (3%), and lowered no highest saddle by over 0.05 eV, but in two it found only a barrier 0.3 or 0.5 eV (5 or 48%) higher. Of eight with a partial or stray path, it lowered one by 1.05 eV (75% of those barriers' mean). Of 11 with no barrier, it gave a saddle in one. ", "Energies are electronic ones, extrapolated to no smearing, with no zero-point, thermal or entropy terms and no spin–orbit coupling. They hold for this slab and coverage, and the slab's size wasn't varied for this case.", "A surface that earlier steps prepared may not be in its lowest form. ", "The earlier steps leave the group in a pit, where its neighbours' new atoms can press on it, and its leaving relieves that strain. "], "doubts": ["The alloy is one random arrangement, with each layer half Ge and every dimer Si–Ge, whereas Ge gathers at a real face.", "Some of these results are doubtful; see the notes after them."], "reacting_bonds": {"mechanism_searched": "The reacting Si atom hands Cl to the Si atom below it, and leaves.", "site_and_mechanism": "directly", "bonds_to_form": ["Si47–Cl83"], "bonds_to_break": ["Si55–Cl83", "Si55–Si47"]}, "outcome": "Two saddles were found on the path. The step's largest rise is from the surface before the step to the products apart.", "values": [{"quantity": "barrier", "definition": "The energy of saddle 2 less that of the surface before the step. It's the path's largest rise from a minimum to a later saddle.", "eV": {"r²SCAN+rVV10": 0.82, "HSE06-D3(BJ)": 0.81, "rev-vdW-DF2": 0.61, "RPBE": 0.45, "ωB97M-V on a cluster": 0.77}, "agreement": "The slab's 3 methods with dispersion span 0.21 eV, or 26% of r²SCAN+rVV10's value.", "zero_point_term_to_add_eV": {"r²SCAN+rVV10": -0.03}}, {"quantity": "reverse barrier", "definition": "The energy of saddle 2 less that of the path's end. It's the largest such rise on the way back from the path's end.", "eV": {"r²SCAN+rVV10": 0.11, "HSE06-D3(BJ)": 0.12, "rev-vdW-DF2": 0.07, "RPBE": 0.36, "ωB97M-V on a cluster": 0.23}, "agreement": "The slab's 3 methods with dispersion span 0.05 eV, or 45% of r²SCAN+rVV10's value.", "zero_point_term_to_add_eV": {"r²SCAN+rVV10": 0.0}}, {"quantity": "largest rise", "definition": "Each method's own largest rise from one state to a later one, between the reactants and the products, among the states that it calculated. In r²SCAN+rVV10 it's from the surface before the step to the products apart.", "eV": {"r²SCAN+rVV10": 1.07, "HSE06-D3(BJ)": 1.18, "rev-vdW-DF2": 0.92, "RPBE": 0.45, "ωB97M-V on a cluster": 0.9}, "agreement": "The slab's 3 methods with dispersion span 0.26 eV, or 24% of r²SCAN+rVV10's value.", "zero_point_term_to_add_eV": {"r²SCAN+rVV10": -0.06}}, {"quantity": "reaction energy", "definition": "The energy of the products apart less that of the surface before the step. It's negative where the step releases energy. The surface after is the lowest of 2 relaxed forms.", "eV": {"r²SCAN+rVV10": 1.07, "HSE06-D3(BJ)": 1.18, "rev-vdW-DF2": 0.92, "RPBE": -0.51, "ωB97M-V on a cluster": 0.9}, "agreement": "The slab's 3 methods with dispersion agree on the sign, and span 0.26 eV, or 24% of r²SCAN+rVV10's value. RPBE, without dispersion, has the opposite sign to r²SCAN+rVV10.", "zero_point_term_to_add_eV": {"r²SCAN+rVV10": -0.06}}, {"quantity": "reaction energy before anything leaves", "definition": "The energy of the path's end less that of the surface before the step.", "eV": {"r²SCAN+rVV10": 0.72, "HSE06-D3(BJ)": 0.69, "rev-vdW-DF2": 0.54, "RPBE": 0.1, "ωB97M-V on a cluster": 0.55}, "agreement": "The slab's 3 methods with dispersion agree on the sign, and span 0.18 eV, or 25% of r²SCAN+rVV10's value. RPBE, without dispersion, has the same sign as r²SCAN+rVV10.", "zero_point_term_to_add_eV": {"r²SCAN+rVV10": -0.03}}, {"quantity": "desorption energy of what leaves", "definition": "The energy of the products apart less that of the path's end. It includes the surface's relaxation afterwards, and no barrier to it was searched for.", "eV": {"r²SCAN+rVV10": 0.36, "HSE06-D3(BJ)": 0.49, "rev-vdW-DF2": 0.38, "RPBE": -0.61, "ωB97M-V on a cluster": 0.35}, "agreement": "The slab's 3 methods with dispersion agree on the sign, and span 0.13 eV, or 36% of r²SCAN+rVV10's value. RPBE, without dispersion, has the opposite sign to r²SCAN+rVV10.", "zero_point_term_to_add_eV": {"r²SCAN+rVV10": -0.03}}], "rate_constants": {"about": "log₁₀ of rates in s⁻¹ over one saddle at one site, by harmonic transition-state theory. Each takes its method's energies, and r²SCAN+rVV10's quantum vibrations of the atoms that the zero-point terms cover, with those under 50 cm⁻¹ raised to that. The spread is that of the methods with dispersion. It isn't the whole error, since tunnelling, other paths, anharmonic motion and the other atoms' entropy are left out. None is given where a barrier is too low for the theory, or from a molecule that the method binds by under 3kT. They haven't been checked against measurements, and aren't rates of growth or etching.", "tables": [{"of": "From the surface before the step over saddle 2. The products lie above this saddle, so the whole step can be far slower.", "rates": [{"celsius": 25, "log10_per_second": {"r²SCAN+rVV10": -0.7, "HSE06-D3(BJ)": -0.4, "rev-vdW-DF2": 3.0, "RPBE": 5.6, "ωB97M-V on a cluster": 0.2}, "spread_in_decades": 3.7}, {"celsius": 250, "log10_per_second": {"r²SCAN+rVV10": 5.3, "HSE06-D3(BJ)": 5.4, "rev-vdW-DF2": 7.3, "RPBE": 8.8, "ωB97M-V on a cluster": 5.7}, "spread_in_decades": 2.0}, {"celsius": 600, "log10_per_second": {"r²SCAN+rVV10": 8.4, "HSE06-D3(BJ)": 8.5, "rev-vdW-DF2": 9.7, "RPBE": 10.6, "ωB97M-V on a cluster": 8.7}, "spread_in_decades": 1.3}]}, {"of": "Backwards from the path's end over saddle 2.", "rates": [{"celsius": 25, "log10_per_second": {"r²SCAN+rVV10": 9.8, "HSE06-D3(BJ)": 9.7, "rev-vdW-DF2": 10.5, "RPBE": null, "ωB97M-V on a cluster": 7.8}, "spread_in_decades": 2.7}, {"celsius": 250, "log10_per_second": {"r²SCAN+rVV10": 10.6, "HSE06-D3(BJ)": 10.5, "rev-vdW-DF2": 11.0, "RPBE": null, "ωB97M-V on a cluster": 9.5}, "spread_in_decades": 1.5}, {"celsius": 600, "log10_per_second": {"r²SCAN+rVV10": 11.0, "HSE06-D3(BJ)": 11.0, "rev-vdW-DF2": 11.2, "RPBE": null, "ωB97M-V on a cluster": 10.3}, "spread_in_decades": 0.9}]}]}, "notes": ["A separate search over sites and conformers found no product of this equation alone that lies more than 0.05 eV below this path's."], "states": {"about": "All of these are r²SCAN+rVV10's, unless a key names another method. An atom's number is its place in the cell, and a bonded neighbour is any atom within about 1.3 times the sum of the covalent radii, which at a saddle can be a mere contact. Energies count from the surface before the step, with any arriving gas far away. An imaginary wavenumber is from DFT's curvature along a direction that the optimiser's model gave, so its size is roughly a lower limit. A slab's gap and edges are those of the whole thin slab at its k-points, surface states and underside included, so they aren't the material's own. Those points omit Γ, so they can overstate even the slab's gap, and serve only to compare states. Where a molecule has no bound empty level, its LUMO is a state of its box. The dipole is the whole cell's, and is positive where its positive end is on top. Bader's charges are left out where their basins were doubtful, and on a slab with covalent bonds between like atoms, where their signs can mislead. Hirshfeld's are on another scale, and are usually several times smaller. ", "in_order": [{"state": "the surface before the step", "is": "a minimum", "energy_eV": 0.0, "lengths_Å": {"Si47–Cl83": 3.2, "Si55–Cl83": 2.06, "Si55–Si47": 2.46}, "bonded_neighbours_Å": {"Si47": "Ge50 2.42, Ge38 2.47, Ge39 2.49, Si55 2.46", "Si55": "Cl81 2.05, Cl79 2.05, Cl83 2.06, Si47 2.46", "Cl83": "Si55 2.06"}, "hirshfeld_charges_e": {"Si47": 0.02, "Si55": 0.24, "Cl83": -0.08}, "gap_eV": {"r²SCAN+rVV10": 1.63, "HSE06-D3(BJ)": 2.05}, "band_edges_from_the_vacuum_eV": {"r²SCAN+rVV10": {"highest_filled": -6.35, "lowest_empty": -4.72}, "HSE06-D3(BJ)": {"highest_filled": -6.64, "lowest_empty": -4.59}}, "dipole_e_Å": -0.93}, {"state": "the path's start", "is": "a minimum", "energy_eV": 0.0, "lengths_Å": {"Si47–Cl83": 3.19, "Si55–Cl83": 2.06, "Si55–Si47": 2.45}}, {"state": "saddle 1", "is": "a saddle", "energy_eV": 0.52, "lengths_Å": {"Si47–Cl83": 2.37, "Si55–Cl83": 2.63, "Si55–Si47": 2.39}, "angles_deg": {"Si55–Cl83–Si47": 57, "Si55–Si47–Cl83": 67}, "bonded_neighbours_Å": {"Si47": "Cl83 2.37, Si55 2.39, Ge50 2.40, Ge39 2.51, Ge38 2.57", "Si55": "Cl81 2.04, Cl79 2.06, Cl82 2.28, Cl83 2.63, Si47 2.39", "Cl83": "Si47 2.37, Si55 2.63"}, "hirshfeld_charges_e": {"Si47": 0.03, "Si55": 0.23, "Cl83": -0.12}, "gap_eV": {"r²SCAN+rVV10": 1.5, "HSE06-D3(BJ)": 1.88}, "dipole_e_Å": -0.83, "other_bonds_since_the_reactants": "Si55–Cl82 formed"}, {"state": "intermediate 1", "is": "a minimum", "energy_eV": 0.46, "lengths_Å": {"Si47–Cl83": 2.21, "Si55–Cl83": 3.01, "Si55–Si47": 2.44}, "other_bonds_since_the_reactants": "Si55–Cl82 formed"}, {"state": "saddle 2", "is": "a saddle", "energy_eV": 0.82, "lengths_Å": {"Si47–Cl83": 2.13, "Si55–Cl83": 3.22, "Si55–Si47": 3.2}, "angles_deg": {"Si55–Cl83–Si47": 70, "Si55–Si47–Cl83": 71}, "bonded_neighbours_Å": {"Si47": "Cl83 2.13, Ge50 2.38, Ge39 2.46, Ge38 2.55", "Si55": "Cl81 2.07, Cl79 2.07, Cl82 2.43", "Cl83": "Si47 2.13"}, "hirshfeld_charges_e": {"Si47": 0.1, "Si55": 0.17, "Cl83": -0.08}, "gap_eV": {"r²SCAN+rVV10": 1.49, "HSE06-D3(BJ)": 1.86}, "dipole_e_Å": -0.97}, {"state": "the path's end", "is": "a minimum", "energy_eV": 0.72, "lengths_Å": {"Si47–Cl83": 2.1, "Si55–Cl83": 3.54, "Si55–Si47": 4.02}, "bonded_neighbours_Å": {"Si47": "Cl83 2.10, Ge50 2.40, Ge39 2.40, Ge38 2.51", "Si55": "Cl79 2.08, Cl81 2.09, Cl82 2.65", "Cl83": "Si47 2.10"}, "hirshfeld_charges_e": {"Si47": 0.12, "Si55": 0.16, "Cl83": -0.06}, "gap_eV": {"r²SCAN+rVV10": 1.56, "HSE06-D3(BJ)": 1.99}, "dipole_e_Å": -1.13}, {"state": "the surface after the step", "is": "a minimum", "lengths_Å": {"Si47–Cl83": 2.1}, "bonded_neighbours_Å": {"Si47": "Cl83 2.10, Ge50 2.39, Ge39 2.40, Ge38 2.52", "Cl83": "Si47 2.10"}, "hirshfeld_charges_e": {"Si47": 0.12, "Cl83": -0.07}, "gap_eV": {"r²SCAN+rVV10": 1.61, "HSE06-D3(BJ)": 2.03}, "band_edges_from_the_vacuum_eV": {"r²SCAN+rVV10": {"highest_filled": -6.37, "lowest_empty": -4.77}, "HSE06-D3(BJ)": {"highest_filled": -6.67, "lowest_empty": -4.64}}, "dipole_e_Å": -0.95}, {"state": "the leaving gas", "is": "a molecule of SiCl₂", "bonded_neighbours_Å": {"Si55": "Cl81 2.08, Cl79 2.08"}, "hirshfeld_charges_e": {"Si55": 0.26}, "homo_lumo_gap_eV": {"r²SCAN+rVV10": 3.3, "HSE06-D3(BJ)": 4.11}}]}, "structures": {"about": "Positions in Å of the reacting groups and the atoms that hold them, with the vacuum along +z. The minima and saddles are r²SCAN+rVV10's. The slab is periodic in its plane, so two bonded atoms may be printed a cell apart.", "the path's start": "Ge38 11.02 8.40 12.62; Ge39 8.41 10.98 12.80; Si47 9.70 9.54 14.37; Ge50 8.71 7.48 15.15; Si55 10.12 10.13 16.71; Cl79 10.71 8.39 17.63; Cl81 10.91 11.54 17.98; Cl82 12.95 10.15 16.04; Cl83 8.11 10.52 16.95", "saddle 1": "Ge38 10.94 8.45 12.63; Ge39 8.43 10.99 12.76; Si47 9.57 9.59 14.49; Ge50 8.74 7.46 15.22; Si55 10.76 9.98 16.54; Cl79 10.96 8.22 17.58; Cl81 10.74 11.37 18.03; Cl82 12.99 10.21 16.17; Cl83 8.23 10.59 16.17", "saddle 2": "Ge38 11.01 8.49 12.66; Ge39 8.35 10.95 12.61; Si47 9.42 9.55 14.34; Ge50 8.77 7.43 15.21; Si55 10.98 9.17 17.10; Cl79 11.69 7.79 18.48; Cl81 10.58 10.80 18.32; Cl82 13.21 9.98 16.58; Cl83 8.39 10.63 15.87", "the path's end": "Ge38 11.01 8.50 12.64; Ge39 8.28 10.98 12.53; Si47 9.30 9.54 14.15; Ge50 8.73 7.47 15.21; Si55 11.04 8.71 17.68; Cl79 11.87 7.64 19.27; Cl81 10.54 10.48 18.66; Cl82 13.34 9.76 16.90; Cl83 8.73 10.65 15.84"}, "notes_on_the_results": {"doubts": ["The layer is crowded, with a Cl of the reacting atom 3.09 Å from another atom's, and the energies include that strain or its relief."]}, "run_times": ["search for the lowest product with the learned potential PET-MAD and D3(BJ), 3 runs (82 to 84 atoms): 162 to 205 s each on 16 vCPUs (AMD EPYC).", "relaxations with the learned potential PET-MAD and D3(BJ) (84 atoms): 275 s on 8 vCPUs (AMD EPYC).", "search for the step's paths with the learned potential PET-MAD and D3(BJ) (84 atoms): 2,313 s on 16 vCPUs (AMD EPYC).", "starts for a second search with the learned potential PET-MAD and D3(BJ) (84 atoms): 415 s on 8 vCPUs (AMD EPYC).", "searches for saddles and their ends with a learned potential, and not DFT (84 atoms): 77 s on one shared H100.", "first guesses at the step's saddles with the learned potential PET-MAD and D3(BJ) (84 atoms): 292 s on 16 vCPUs (AMD EPYC).", "relaxations with a learned potential, and not DFT (81 atoms): 25 s on one shared H100.", "checks of the proposed structures with the learned potential PET-MAD and D3(BJ) (84 atoms): 33 s on 8 vCPUs (AMD EPYC).", "single points of a molecule or a capped cluster in HSE06-D3(BJ), ωB97M-V, r²SCAN+rVV10, in a triple-zeta basis, in PySCF, 5 runs (21 to 24 atoms): 282 to 502 s each on 16 vCPUs (AMD EPYC, Intel Xeon).", "single points of a molecule or a capped cluster in HSE06-D3(BJ), ωB97M-V, r²SCAN+rVV10, in a triple-zeta basis, in PySCF (3 atoms): 19 s on 8 vCPUs (AMD EPYC)."]}